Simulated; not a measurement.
{"formula": "Zn(NO3)2·2H2O", "space_group": "P2_1/c", "property": "lattice thermal conductivity", "of": {"temperature_K": 600}, "method": {"name": "the phonons' Boltzmann equation with three-phonon, four-phonon and isotope scattering, and wave-like tunnelling between branches, on forces from r²SCAN+rVV10", "program": "The DFT code, phono3py 4.13 and FourPhonon 1.3, with our own scripts for the force constants", "known_error": "In our tests near 300 K, some in PBEsol, crystals that were too anharmonic for this method or had imaginary modes came out at 0.3 to 4 times the measured value."}, "notes": ["An element's sites are numbered in the order in which the structure lists them.", "Wavevectors q are in the reciprocal axes of the conventional cell.", "The remaining notes are on the crystal's structure and ground state.", "The gap in r²SCAN+rVV10 is typically 20 to 30% too narrow, by our tests."], "caution": "Some of these results are doubtful; see the notes after them.", "values": {"conductivity_W_per_m_K": null}, "structure": {"cell": {"a": 5.576, "b": 5.899, "c": 8.421, "beta": 89.32}, "sites": [["Zn", "2a", 0, 0, 0], ["N", "4e", 0.2541, 0.148, 0.6979], ["H", "4e", 0.2056, 0.6665, 0.892], ["H", "4e", 0.4118, 0.7197, 0.4837], ["O", "4e", 0.0486, 0.1111, 0.7577], ["O", "4e", 0.2406, 0.7552, 0.4908], ["O", "4e", 0.266, 0.2364, 0.07], ["O", "4e", 0.4365, 0.0764, 0.7584]], "relaxed_in": "r²SCAN+rVV10", "starting_structure": "a measured one from the Crystallography Open Database"}, "ground_state": {"method": "r²SCAN+rVV10", "program": "dft", "energy_above_hull_meV_per_atom": 0, "magnetic_order": "none"}, "notes_on_the_results": {"notes": ["The conductivity isn't settled, since the calculation gives its phonons a mean width of 69.0% of their frequencies, counting none as over 100%, which is too wide for the method, whose limit is 8%. That width may be the method's error, since the crystal has stiff bonds, with phonons up to 3635 cm⁻¹, and where such bonds swing, as in a molecular ion, this method can overstate four-phonon scattering. Without four-phonon scattering, whose calculated rates are unsure once they are so high, the mean width would be 7.5%. The fitted force constants give no imaginary phonon.", "Much of the heat would pass by tunnelling between modes, which this method overestimates in a crystal of weakly bound layers, chains or molecules. The solution itself came to 2.13 W/(m K), as a mean over directions. That and the figures below may be far off, and count as no values. In our tests, crystals that were too anharmonic mostly came out at 0.4 to 0.9 times their measured conductivities, but CuI at 4 times. The force constants were fitted to the forces in 70 randomly displaced supercells, with Born charges found by perturbation theory with r²SCAN.", "By direction, the solution came to 3.00 W/(m K) along a, 1.15 along b and 2.25 along c, and its principal values are 1.15, 2.10 and 3.14. The lowest lies along b. The lowest isn't settled, since much of it is tunnelling between modes, which this method overestimates across weakly bound layers or chains.", "The heat capacity is 3.35 MJ/(m³ K). In displacements as large as classical thermal motion's, the cubic forces are 20% of the harmonic ones. The strongest bonds set that figure, which says little of a loosely held atom. Over all the modes, most of which carry little heat, the phonons' widths are on average 69.0% of their frequencies, and would be 7.5% without four-phonon scattering. Four-phonon collisions make 56% of the scattering of those that carry the heat.", "Half of the heat is carried by phonons below 42 cm⁻¹, and nine tenths below 96, in a spectrum that reaches 3635 and whose widest gap runs from 1652 to 3499. Half is carried by free paths of over 3.0 nm, in modes that hold 0.29% of the heat capacity. Half is carried by phonons that are faster than 2.6 km/s, and half by those that live longer than 1.0 ps. These medians follow whichever modes still carry the heat, so more scattering can raise them.", "By frequency, in steps of 25 cm⁻¹ from zero, the shares of the heat are 14, 52, 20, 5, 2, 1, 1, 1, 1 and 1%, with 4% above 250. By branch, counted from the lowest at each wavevector, the first 6 carry 29, 28, 28, 4, 1 and 0%, and the other 84 together 10%.", "These are the 8 modes with the largest shares of the heat on this mesh of 175 wavevectors, each with its number of equivalent wavevectors, its frequency, speed and lifetime, and their joint share: branch 3 at q = (0, 1/5, 0), ×2, 45 cm⁻¹, 3.7 km/s, 1.8 ps, 6.2%; branch 3 at q = (0, 0, 1/5), ×2, 34 cm⁻¹, 4.1 km/s, 2.3 ps, 5.8%; branch 1 at q = (0, 0, 1/5), ×2, 23 cm⁻¹, 2.9 km/s, 4.1 ps, 5.3%; branch 3 at q = (1/7, 0, 0), ×2, 40 cm⁻¹, 4.4 km/s, 1.4 ps, 4.7%; branch 2 at q = (0, 0, 1/5), ×2, 23 cm⁻¹, 2.9 km/s, 3.1 ps, 4.2%; branch 2 at q = (0, 1/5, 1/5), ×4, 34 cm⁻¹, 2.5 km/s, 1.8 ps, 4.1%; branch 1 at q = (0, 1/5, 0), ×2, 25 cm⁻¹, 2.1 km/s, 3.3 ps, 3.7%; branch 1 at q = (1/7, 1/5, 0), ×4, 38 cm⁻¹, 2.6 km/s, 1.5 ps, 3.5%. The modes nearest Γ also stand for the longer waves that the mesh misses, so their shares, and those of the lowest frequencies, depend on the mesh. The four-phonon rates are sampled at random, so the lifetime and share of a mode that is scattered mostly that way can be far off.", "It would be 20% higher without four-phonon scattering, the same with one isotope of each element, and the same by relaxation times. Tunnelling between modes gives 92% of it, or 2.0 W/(m K), which is left out of the shares of the heat above. In grains of 100 nm, whose walls scatter every phonon, it is 2.12 W/(m K), or 100% as much. That includes 2.0 W/(m K) of tunnelling, which was calculated again with the walls' scattering added to the modes' widths. Of the heat in those grains, tunnelling aside, half is carried below 43 cm⁻¹ and nine tenths below 102, and the lowest three branches carry 84%. Tunnelling isn't calculated again for the mean values without four-phonon scattering and with one isotope of each element, but is held at 2.0 W/(m K).", "By the fitted force constants, the lowest optical mode at Γ is 85 cm⁻¹, with 80% of its kinetic energy on O (51% on O4 and 14% on O3) and 19% on N; and the lowest mode of the waves that double the cell, at q = (0, 0, 1/2), is 53 cm⁻¹, with 58% of its kinetic energy on O (16% on O1 and 15% on O4), 27% on Zn and 13% on N. A mode can be low because its atoms are heavy, so these shares needn't show which atom is held most loosely.", "At 600 K its phonons are strongly damped. Heat then also shifts their frequencies, which is left out, and can change the value by a third or more. The widths and the four-phonon share may be too high, and the conductivity too low, since the crystal has stiff bonds, with phonons up to 3635 cm⁻¹, and where such bonds swing, as in a molecular ion, this method can overstate four-phonon scattering. Hydrogen's zero-point motion is large, and its effect on the force constants is left out. In our test, r²SCAN gave LiH 1.5 times its measured conductivity, and NaH 3 times a pressed pellet's.", "A separate calculation of its harmonic spectrum, by frozen waves, found no imaginary mode at its own wavevectors.", "The remaining notes are on the crystal's structure and ground state.", "Its volume ends 6% smaller than in the measured structure from which it began. The calculation leaves out thermal and zero-point expansion."]}, "run_times": {"this_property": ["Drawing of randomly displaced supercells: 5 s on 4 vCPUs (AMD EPYC).", "r²SCAN+rVV10 single point, 74 runs: from 6 s (90 atoms, 4 k-points) to 20 s (150 atoms, 6 k-points) on 16 vCPUs (AMD EPYC), summing to 13 min.", "r²SCAN DFPT permittivity and Born charges with their ground state (30 atoms, 36 k-points, further k-points of its own for the field's response): 10 s on 16 vCPUs (Intel Xeon).", "phono3py and FourPhonon, phonon Boltzmann transport with three-phonon scattering and randomly sampled four-phonon processes, after a fit of force constants to given forces (30 atoms, 175 three-phonon q-points): 9.1 min on 16 vCPUs (AMD EPYC).", "Together these used 6.0 vCPU-hours."]}}